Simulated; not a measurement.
{"formula": "DyCrO4", "space_group": "I4_1/amd", "property": "surface energy and work function", "of": {"face": "(1 0 1)", "termination": "Dy, with O at 0.31 Å beneath it as cut"}, "method": {"name": "r²SCAN on a slab", "program": "our DFT code", "known_error": "In our r²SCAN tests on four faces of Fe and Ni, work functions were 0.25 to 1.0 eV too low, and Fe's mean surface energy matched measurement; other magnets' are untested."}, "notes": ["The slab was started in the crystal's magnetic order, and no other was tried at the face.", "The surface stress is rough: in our test on one face of a metal, it went from 0.8 to 1.9 N/m with the mesh and the thickness.", "The moments are sizes, for each element's outermost atoms, however deep those lie. Each is within a sphere whose radius is about 0.4 of its atom's shortest bond, so a change in that bond at the face changes the value by that alone.", "The cut breaks 17.9 Dy–O (2.30 to 2.41 Å) bonds per nm², for the two new faces together.", "The slab's atoms weren't shaken in DFT, so any distortion that orders the orbitals at the face may have been missed. In our tests with a U on six faces whose ions have a choice of orbitals, shaking lowered two surface energies, by 12 and 23%.", "The slab is bare and stoichiometric. A learned potential (PET-OMat) chose its cut and starting positions, from which r²SCAN relaxed it. A reconstruction may have been missed, and no other thickness was tried.", "The remaining notes are on the crystal's structure and ground state.", "Dy is calculated as trivalent, with its 4f electrons held in the core, so their moment and levels are left out. Its PAW file is pslibrary's, regenerated with an added f projector that was set by agreement with VASP.", "Without a U, r²SCAN can turn an insulating oxide or halide with moments into a metal.", "r²SCAN can give a metal moments that are too large, or that the real one lacks, and can choose the wrong order."], "caution": "Some of these results are doubtful; see the notes after them.", "structure": {"origin_choice": 2, "cell": {"a": 7.102, "c": 6.227}, "sites": [["Dy", "4a", 0, 0.75, 0.125], ["Cr", "4b", 0, 0.25, 0.375], ["O", "16h", 0, 0.0674, 0.2003]], "relaxed_in": "r²SCAN", "starting_structure": "a measured one from the Crystallography Open Database", "slab": {"atoms": 72, "thickness_A": 14.0, "surface_cell": {"a": 5.95, "b": 11.6, "gamma": 76.6}}}, "values": {"surface_energy_J_per_m2": 1.06, "work_function_eV": 3.35, "tensile_surface_stress_averaged_over_directions_N_per_m": -0.6, "outer_atoms_move_out_from_slab_middle_A": {"Dy": -0.39}, "moment_within_spheres_of_topmost_atoms_μB": {"Cr": 0.83}, "their_moment_within_spheres_in_the_crystal_μB": {"Cr": 0.77}}, "ground_state": {"method": "r²SCAN", "program": "our DFT code", "energy_above_hull_meV_per_atom": 0, "magnetic_order_without_4f_moments": "ferromagnetic", "kind_of_order_is_decided_in_this_method": false}, "notes_on_the_results": {"notes": ["In r²SCAN+U (U = 1 eV on Cr) the crystal has a gap of 0.39 eV. Here it's relaxed and cut without the U, which our slabs keep only for closed shells, or for magnets with a clear gap. The slab's d or f electrons may still have settled in other orbitals than the crystal's, which isn't checked directly.", "Another cut of this face gives 0.93 J/m².", "The remaining notes are on the crystal's structure and ground state.", "The crystal's relaxation began in space group Imma with 12 atoms in the primitive cell, and ended within 0.03 Å of the higher symmetry of space group I4_1/amd.", "Learned potentials relaxed some other structures of this formula and put them higher, and DFT didn't calculate them, so one may still be lower.", "The magnetic order is undecided, since the lowest states are too close to rank with confidence.", "A distortion to a lower symmetry strains the crystal by up to 0.9% and shifts atoms by up to 0.07 Å, which is averaged out in the structure that is given."]}, "run_times": {"this_property": ["The learned potential PET-OMat, first guess at the structure, which DFT may not use (24 atoms): 10 s on 4 vCPUs (AMD EPYC).", "The learned potential PET-OMat, screening and relaxations of candidate slabs, 4 runs: from 2.5 min (at most 96 atoms, 1 face) to 9.7 min (at most 171 atoms, 4 faces) on 16 vCPUs (AMD EPYC), summing to 24 min.", "Our DFT code, r²SCAN relaxation in a fixed cell, 4 runs (spin-polarised, cell with vacuum): from 3.4 min (48 atoms, 49 k-points, 9 steps) to 11 min (72 atoms, 28 k-points, 8 steps) on 16 vCPUs (AMD EPYC), summing to 24 min.", "Our DFT code, r²SCAN single point, 7 runs (spin-polarised): from 56 s (24 atoms, 700 k-points) to 8.1 min (72 atoms, 50 k-points, cell with vacuum) on 16 vCPUs (AMD EPYC), summing to 24 min.", "Together these used 19 vCPU-hours.", "These runs were for 4 cuts of its faces together."]}}